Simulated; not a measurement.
{"formula": "La3RuSn", "space_group": "Pm", "property": "orbital make-up of the electronic states", "method": {"name": "r²SCAN, with Löwdin's projections of the states", "program": "our DFT code", "known_error": "In our tests on 61 crystals, our DFT code and VASP agreed within 0.05 eV on a centre and 1 point on a share nine times in ten, but another choice of orbitals often changes a share by 10 to 60% of itself, and typically moves a centre by 0.1 eV, or by 0.3 for an early metal's d and 0.7 for a metal's p."}, "notes": ["Our DFT code projects the states on free atoms' orbitals, made orthogonal by Löwdin's method, and our own script averages over energy, so counts and shares are approximate.", "A shell's centre is the mean energy of the middle 80% of its filled states, over all its element's atoms, and its marks are the means around their 10% and 90% points. Its count includes its share of the bonds, so a formally empty shell has one too.", "Energies are from the Fermi level, and states are counted down to −12 eV, or −17 for La 5d, Sn 5s and Sn 5p. A shell may have gaps between its marks, so its centre is a mean and needn't be a level. Weight in a distant band can pull a mark far out, and the centre too.", "Densities of states are of both spins, and are converged to about 5%, except beside narrow peaks and in dips. Those at the Fermi level are averaged over about 0.1 eV, so beside a steep edge they take in its tail.", "The rest of the states lies in shells that aren't named, such as most elements' outer s, or in no orbital, as between the atoms. Most metals' empty p shells aren't projected on, so their neighbours' counts and shares take in part of that weight.", "The d shell of La is wide enough to take in part of the neighbours' states, so its weight in the filled states and at the Fermi level can be too high.", "The f shell of La is empty in the free atom, so its count is mixed in from other states, and its weight in the filled states and at the Fermi level depends much on the projection.", "These states are calculated without spin–orbit coupling, which would split Sn 5p."], "caution": "The crystal's structure or ground state is in some doubt; see the notes after the results.", "structure": {"cell": {"a": 8.479, "b": 4.77, "c": 8.607, "beta": 118.33}, "sites": [["La", "1a", 0, 0, 0], ["La", "1a", 0.1701, 0, 0.5585], ["La", "1a", 0.5582, 0, 0.1509], ["La", "1b", 0.3272, 0.5, 0.3194], ["La", "1b", 0.5923, 0.5, 0.8354], ["La", "1b", 0.8239, 0.5, 0.5861], ["Ru", "1a", 0.4466, 0, 0.4274], ["Ru", "1a", 0.7223, 0, 0.7372], ["Sn", "1b", 0.2411, 0.5, 0.8894], ["Sn", "1b", 0.8992, 0.5, 0.2505]], "relaxed_in": "r²SCAN", "starting_structure": "a calculated one from the Open Quantum Materials Database"}, "values": {"filled_shells": {"La 5d": {"electrons_per_atom": 2.1, "centre_eV": -1.91, "lower_mark_eV": -4.1, "upper_mark_eV": -0.4}, "La 4f": {"electrons_per_atom": 0.2, "centre_eV": -1.69, "lower_mark_eV": -3.2, "upper_mark_eV": -0.3}, "Ru 4d": {"electrons_per_atom": 7.3, "centre_eV": -2.46, "lower_mark_eV": -3.5, "upper_mark_eV": -1.4}, "Sn 5s": {"electrons_per_atom": 1.4, "centre_eV": -7.05, "lower_mark_eV": -7.3, "upper_mark_eV": -6.6}, "Sn 5p": {"electrons_per_atom": 3.0, "centre_eV": -1.66, "lower_mark_eV": -2.7, "upper_mark_eV": -0.9}}, "states_at_the_fermi_level_per_eV_per_atom": 0.66, "mean_states_per_eV_per_atom_in_ranges_from_the_fermi_level": {"−1.5 to 0 eV": 0.72, "−0.3 to 0 eV": 0.58, "0 to 0.3 eV": 0.83, "0 to 1.5 eV": 1.2}, "shares_at_the_fermi_level_percent": {"La 5d": 64, "Ru 4d": 8, "La 4f": 7, "Sn 5p": 6, "the rest": 16}, "states_at_the_fermi_level_per_eV_per_atom_of_its_element": {"La 5d": 0.7, "La 4f": 0.075, "Ru 4d": 0.25, "Sn 5s": 0.013, "Sn 5p": 0.2}}, "ground_state": {"method": "r²SCAN", "program": "our DFT code", "energy_above_hull_meV_per_atom": 26, "magnetic_order": "ferromagnetic", "kind_of_order_is_decided_in_this_method": false}, "notes_on_the_results": {"notes": ["Within 1.5 eV of the Fermi level the density of states, per eV and atom and averaged over about 0.1 eV, is highest (1.99) at the upper end of that range. Within 1.5 eV of the Fermi level it is lowest (0.28) at −0.80 eV.", "The remaining notes are on the crystal's structure and ground state.", "The crystal lies 26 meV per atom above another structure of this formula, one built by analogy with a form of La₃RhSn, in space group Pnma.", "The magnetic order is undecided, since a rougher run with opposed spins, which are slight within the atomic spheres, ended near or below parallel spins and wasn't followed up. DFT often gives a metal weak moments that the real one lacks, so this one's may not be real."]}, "run_times": {"this_property": ["Our DFT code, r²SCAN single point with density of states (10 atoms, 200 k-points, 1,134-point k-mesh for the density of states, spin-polarised): 5.6 min on 16 vCPUs (AMD EPYC)."]}}